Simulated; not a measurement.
{"formula": "Sr2ZrSnO6", "space_group": "Fm-3m", "property": "infrared spectrum", "method": {"name": "r²SCAN, from the harmonic vibrations at Γ and the Born charges", "program": "dft", "known_error": "In our tests of r²SCAN on 200 measured infrared and Raman lines of 41 crystals, half of the frequencies were within 1.6% and nine in ten within 7%, soft ones worst, but no intensity was compared with a measurement."}, "notes": ["By symmetry, the optical modes are A1g + Eg + 2T2g, seen in Raman spectra alone; 4T1u, seen in infrared spectra alone; and T1g + T2u, seen in neither.", "Only a few kinds of bond are examined in naming a mode's motion, so it may also stretch others.", "The lines are at their harmonic, transverse frequencies, and a negative one is imaginary. Stability away from Γ wasn't calculated. Intensities are areas, averaged over directions and for a mole of the formula as it's written. A relative one has the largest as 100, and is null where symmetry forbids the line. Only the main shares of the kinetic energy are given.", "The values leave out spin–orbit coupling.", "The remaining notes are on the crystal's structure and ground state.", "The gap in r²SCAN is typically 20 to 30% too narrow, by our tests."], "caution": "Some of these results are doubtful; see the notes after them.", "structure": {"cell": {"a": 8.204}, "sites": [["Sr", "8c", 0.25, 0.25, 0.25], ["Zr", "4a", 0, 0, 0], ["Sn", "4b", 0.5, 0.5, 0.5], ["O", "24e", 0.2518, 0, 0]], "relaxed_in": "r²SCAN", "starting_structure": "a calculated one from the Materials Project"}, "values": {"infrared_active_lines": 4, "strongest_line_cm-1": null, "as_calculated_for_the_unstable_structure": {"strongest_line_cm-1": 650, "its_intensity_km_per_mol": 4282, "total_intensity_km_per_mol": 9845, "highest_polar_longitudinal_frequency_cm-1": 782, "lines": [{"frequency_cm-1": -162, "symmetry": "T1g", "relative_intensity": null, "raman_active": false, "kinetic_energy": "O 100%"}, {"frequency_cm-1": 61, "symmetry": "T1u", "relative_intensity": 47, "raman_active": false, "kinetic_energy": "Sr 58%, O 32%"}, {"frequency_cm-1": 86, "symmetry": "T2g", "relative_intensity": null, "raman_active": true, "kinetic_energy": "Sr 97%"}, {"frequency_cm-1": 185, "symmetry": "T2u", "relative_intensity": null, "raman_active": false, "kinetic_energy": "O 100%"}, {"frequency_cm-1": 249, "symmetry": "T1u", "relative_intensity": 83, "raman_active": false, "kinetic_energy": "O 52%, Zr 25%, Sn 17%"}, {"frequency_cm-1": 307, "symmetry": "T1u", "relative_intensity": 0, "raman_active": false, "kinetic_energy": "Zr 51%, Sn 48%"}, {"frequency_cm-1": 376, "symmetry": "T2g", "relative_intensity": null, "raman_active": true, "kinetic_energy": "O 97%"}, {"frequency_cm-1": 606, "symmetry": "Eg", "relative_intensity": null, "raman_active": true, "kinetic_energy": "O 100%", "motion": "stretches Sn–O and Zr–O"}, {"frequency_cm-1": 650, "symmetry": "T1u", "relative_intensity": 100, "raman_active": false, "kinetic_energy": "O 95%", "motion": "stretches Sn–O and Zr–O"}, {"frequency_cm-1": 842, "symmetry": "A1g", "relative_intensity": null, "raman_active": true, "kinetic_energy": "O 100%", "motion": "stretches Sn–O and Zr–O"}]}}, "ground_state": {"method": "r²SCAN", "program": "dft", "energy_above_hull_meV_per_atom": 33, "magnetic_order": "none"}, "notes_on_the_results": {"notes": ["The second strongest line, at 249 cm⁻¹, is 83% as strong as the strongest, so a small error could make them change places. No line or strength counts as a value, since the structure is unstable.", "The Born charges, as means over directions and each element's atoms, are 2.55 for Sr, 5.44 for Zr, 4.61 for Sn and −2.52 for O. A line's dipole needn't follow from the mean Born charges, since their principal values run from −3.85 to −1.86 for O. A flat surface's strongest phonon polariton, at which the permittivity is −1, lies at 752 cm⁻¹.", "An imaginary frequency means that in r²SCAN the crystal would distort along that vibration. Moving the atoms along the vibration at 162i cm⁻¹ would lower the space group to I4/m, R-3 or C2/m, or further, depending on how its components are combined.", "The remaining notes are on the crystal's structure and ground state.", "The crystal lies 33 meV per atom above another structure of this formula, one from Alexandria in space group P2_1/c."]}, "run_times": {"this_property": ["r²SCAN DFPT Γ-point phonons, permittivity and Born charges with their ground state (10 atoms, 4×4×4 k-mesh, further k-points of its own for the field's response): 52 s on 4 vCPUs (Intel Xeon)."]}}